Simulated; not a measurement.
{"formula": "Ra4AcMn3O12", "space_group": "R-3m", "property": "plasma frequency and Fermi velocity", "method": {"name": "r²SCAN+U (U = 1.7 eV on Mn)", "program": "The DFT code and BoltzTraP2 26.3.1", "known_error": "In our tests on 28 metals, its plasma frequencies missed the measured ones by 13% in the median and were mostly too high, most of all in the magnets Fe and FeSn, at 1.7 and 2.6 times the measured."}, "notes": ["BoltzTraP2 interpolated the bands from 1404 irreducible k-points. The sums over the Fermi surface are at 300 K, without spin–orbit coupling. The plasma frequency is Drude's, unscreened. All electrons are taken to have one mean free path λ, which isn't calculated. Correlations that make electrons heavier are left out.", "These figures depend on the U, and this method can leave a real Mott insulator metallic.", "These are the figures of the magnetic order that is given, and can change much with that order.", "The remaining notes are on the crystal's structure and ground state.", "Nearly all the compounds of Ra from which the hull is built are copies of like elements' compounds, so a missing competing phase is likelier than usual.", "r²SCAN+U can choose the wrong magnetic order, or give one to a crystal that really has none."], "caution": "The crystal's structure or ground state is in some doubt; see the notes after the results.", "values": {"plasma_frequency_eV": 0.74, "rms_fermi_velocity_1e5_m_per_s": 0.85, "resistivity_times_mean_free_path_1e-16_ohm_m2": 85.2, "lowest_plasma_frequency_eV": 0.53, "highest_plasma_frequency_eV": 0.82, "resistivity_times_mean_free_path_along_best_axis_1e-16_ohm_m2": 70.0, "resistivity_times_mean_free_path_along_worst_axis_1e-16_ohm_m2": 150, "spin_polarisation_of_current_percent": 97}, "structure": {"cell": {"a": 5.96, "c": 30.156}, "sites": [["Ra", "6c", 0, 0, 0.2255], ["Ra", "6c", 0, 0, 0.3683], ["Mn", "3a", 0, 0, 0], ["Mn", "6c", 0, 0, 0.0855], ["Ac", "3b", 0, 0, 0.5], ["O", "18h", 0.1426, 0.8574, 0.9601], ["O", "18h", 0.1523, 0.8477, 0.116]], "relaxed_in": "r²SCAN+U (U = 1.7 eV on Mn)", "starting_structure": "a guess, made by putting other elements into another crystal's structure, with its cell estimated from like compounds, by learned potentials and a fit to DFT's volumes"}, "ground_state": {"method": "r²SCAN+U", "program": "dft", "energy_above_hull_meV_per_atom": 39, "magnetic_order": "ferromagnetic"}, "notes_on_the_results": {"notes": ["The plasma frequency is 0.82 eV in the ab plane and 0.53 along c, with a root mean square of 0.74.", "The resistivity times λ is 70.0 × 10⁻¹⁶ Ω m² in the ab plane and 150 along c, with a harmonic mean of 85.2.", "The mean plasma frequency is 0.73 eV for the majority spin and 0.09 eV for the minority spin, which add in squares. In these sums the two spins have 0.43 and 0.01 states per eV and atom, with root-mean-square velocities of 0.85 and 0.57 × 10⁵ m/s. With one relaxation time, the current's spin polarisation is 97%, in favour of the majority spin.", "The remaining notes are on the crystal's structure and ground state.", "The ground state's Fermi level lies about 0.2 eV below a gap of about 2.7 eV, with 1 hole between them for every 20 atoms. A functional without exact exchange, or a high symmetry, can spread out a carrier that the real crystal traps.", "The crystal comes out as a metal with its U, which suits insulators: a U favours moments, and an order of charges or orbitals that would open a gap can be missed."]}, "run_times": {"this_property": ["r²SCAN+U single point with band energies, 12 runs (20 atoms, 400 k-points, spin-polarised): from 49 s (bands at 98 k-points) to 6.2 min (bands at 320 k-points) on 16 vCPUs, summing to 40 min.", "BoltzTraP2, band interpolation and Boltzmann transport, 5 runs (20 atoms, 18 bands): from 5 s (35 irreducible k-points) to 17 s (1,404 irreducible k-points) on 4 vCPUs, summing to 39 s.", "Together these used 11 vCPU-hours."]}}